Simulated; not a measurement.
{"molecule": "InMe2(NiPr2)", "what": "The cross section and rate for the ionisation of (diisopropylamido)dimethylindium by electrons, with its polarisability, in the gas", "formula": "C8H20InN", "ligands": {"Me": "methyl", "NiPr2": "diisopropylamido"}, "about": "Each species is calculated as one molecule in vacuum, in its lowest form found. Molecules are chosen to fill series, and some have never been made.", "series": ["The ions of MMe2(NiPr2), in the gas", "The ions of In(NiPr2)X2, in the gas", "The ions of InMe2X, in the gas"], "method": {"structure": "The lowest form found of the neutral, a singlet, from starts that the learned potential OrbMol-v2 proposed. It was relaxed in ωB97X-D3(BJ), in PySCF.", "cross_section": "The binary-encounter-Bethe (BEB) model of Kim and Rudd (Phys. Rev. A 50, 3954), a formula with no fitted constant, on the binding and kinetic energies of Hartree–Fock orbitals from PySCF 2.15.1. Those are in def2-TZVP. The level with the largest share (99%) of the orbital that ωB97X-D3(BJ)'s ion lacks is moved to ωB97M-V's vertical ionisation energy, as is any that lies above that, and the others keep Hartree–Fock's energies, which are often too deep. The rates depend strongly on those levels, so they're rougher than the peak. It's the total over all the ions that a collision gives, but leaves out excitation followed by autoionisation. Orbitals of like energies are listed together. Atoms beyond Ne have that basis uncontracted, and SBKJC core potentials, after Huo and Kim (Chem. Phys. Lett. 319, 576). Ionisation from those cores is left out.", "on_G₀W₀'s_levels": "The same sum, on ωB97X-D3(BJ)'s orbitals in that basis, with their binding energies from PySCF's G₀W₀ (density-fitted, by analytic continuation), and with no level moved. Each estimates a band of the photoelectron spectrum, without spin–orbit coupling, though beyond about 20 eV a real band often breaks up into satellites. Levels that DFT puts deeper than 40 eV only keep DFT's energies, and are marked so. A level's make-up is Löwdin's, in the free atoms' orbitals.", "dipole_and_polarisability": "ωB97M-V without its VV10 term, in PySCF, with all electrons in x2c-TZVPPall and diffuse functions. The polarisability is the electronic part alone, from the dipole in small static fields."}, "checks_against_measurements": ["On 13 measured peak cross sections of main-group molecules (etchants, CO2 and halides of Si, Ga, Ge and Sn), BEB on Hartree–Fock's levels is off by a mean of 1.54 Å² (20.6%), and it misses the limits that were set beforehand (20% in values, 50% in their differences, and 85% of those with the right sign). Its mean signed error is -9.8%, and its largest is 3.71 Å². Its differences between related molecules are 38% off, and 10 of the 11 that are clearly not zero have the right sign. On those 13, BEB on G₀W₀'s levels is off by 22.7%, and misses the limits too. On 7 more (alcohols, oxides of nitrogen and C2H2), which are too few to judge, the two are off by 12.5% and 20.6%, or 16.1% and 19.5% with a rough value for SiMe4.", "The rates, and the cross sections away from the peak, aren't checked.", "On 240 measured photoelectron bands up to 20 eV, of 50 small closed-shell molecules with no metal (matched in order), G₀W₀ is off by a mean of 0.24 eV (1.6%) and at most 1.0 eV, which passes the limit of 3% that was set beforehand. On 58 measured first bands of closed shells, many with heavy atoms, G₀W₀ is off by a mean of 0.15 eV (1.3%) and at most 0.5 eV, which passes the limit of 3% that was set beforehand. Radicals' aren't checked.", "On 16 measured polarisabilities (of hydrides, halides, three metallocenes and OsO4), ωB97M-V is off by a mean of 0.31 Å³ (3.6%), which passes the limit of 6% that was set beforehand, as do its trends. It had no case like this one, so this counts as unchecked."], "vertical_ionisation_energy_eV": {"ωB97M-V": 7.24, "PBE0-D3(BJ)": 7.05, "r²SCAN-D4": 7.01, "B2GP-PLYP-D3(BJ)": 7.23}, "Hartree–Fock_orbitals_[binding_eV,kinetic_eV,electrons]": [[8.7, 45.0, 2, "moved to the ionisation energy"], [9.9, 31.7, 2], [10.4, 40.6, 2], [12.2, 34.0, 2], [12.7, 30.2, 2], [12.7, 34.1, 2], [13.3, 32.4, 4], [14.2, 28.0, 6], [14.6, 25.8, 8], [14.9, 27.0, 2], [15.2, 27.5, 2], [15.8, 27.7, 4], [16.5, 28.8, 2], [17.6, 27.0, 2], [19.8, 36.4, 2], [21.8, 35.6, 2], [24.4, 42.4, 4], [25.0, 34.9, 4], [25.8, 57.5, 2], [27.2, 118.1, 6], [27.5, 104.9, 4], [28.5, 37.3, 2], [32.0, 44.8, 2], [96.6, 89.6, 6], [143.8, 59.7, 2], [305.1, 435.9, 16], [421.9, 601.9, 2]], "BEB_cross_section_Å²": {"8 eV": 0.17, "10 eV": 0.64, "12 eV": 1.48, "15 eV": 3.68, "20 eV": 9.9, "30 eV": 18.9, "50 eV": 26.7, "70 eV": 28.4, "100 eV": 27.8, "200 eV": 22.2, "500 eV": 13.1, "1000 eV": 8.01}, "its_peak": {"eV": 76, "Å²": 28.5}, "BEB_rate_coefficient_for_Maxwellian_electrons_m³_per_s": {"kT = 2 eV": {"value": 9.7e-16, "with_the_methods'_highest_and_lowest_ionisation_energies": [9.7e-16, 1.1e-15]}, "kT = 3 eV": {"value": 6.3e-15, "with_the_methods'_highest_and_lowest_ionisation_energies": [6.3e-15, 6.6e-15]}, "kT = 5 eV": {"value": 3.7e-14, "with_the_methods'_highest_and_lowest_ionisation_energies": [3.7e-14, 3.8e-14]}, "kT = 10 eV": {"value": 1.9e-13, "with_the_methods'_highest_and_lowest_ionisation_energies": [1.9e-13, 1.9e-13]}}, "on_G₀W₀'s_levels": {"G₀W₀_levels_[binding_eV,kinetic_eV,electrons,make-up]": [[7.5, 45.8, 2, "71% N 2p"], [9.4, 33.1, 2, "77% C 2p"], [9.7, 42.4, 2, "37% C 2p, 32% N 2p"], [11.5, 35.0, 2, "52% C 2p, 36% H 1s"], [11.9, 33.0, 4, "66% C 2p, 28% H 1s"], [12.4, 33.1, 4, "58% C 2p, 29% H 1s"], [13.3, 28.2, 6, "56% C 2p, 33% H 1s"], [13.7, 26.6, 8, "59% C 2p, 37% H 1s"], [14.1, 28.0, 4, "59% C 2p, 30% H 1s"], [14.6, 28.2, 4, "64% C 2p, 24% H 1s"], [15.2, 29.8, 2, "62% C 2p, 20% H 1s"], [16.2, 28.1, 2, "60% C 2p, 20% H 1s"], [17.7, 36.9, 2, "38% C 2p, 26% H 1s"], [19.5, 36.8, 2, "30% C 2s, 28% H 1s"], [21.4, 48.1, 4, "42% C 2s, 34% H 1s"], [22.1, 36.0, 4, "48% C 2s, 34% H 1s"], [22.4, 66.4, 2, "29% In 4d, 24% C 2s"], [23.6, 120.3, 4, "99% In 4d"], [23.7, 101.9, 4, "80% In 4d"], [23.8, 93.3, 2, "68% In 4d"], [24.6, 37.6, 2, "60% C 2s, 21% H 1s"], [27.0, 44.9, 2, "35% C 2s, 34% N 2s"], [84.4, 89.8, 6, "100% In 4p", "DFT's"], [127.5, 60.5, 2, "99% In 4s", "DFT's"], [279.3, 435.5, 16, "99% C 1s", "DFT's"], [391.0, 601.4, 2, "100% N 1s", "DFT's"]], "BEB_cross_section_Å²": {"8 eV": 0.0926, "10 eV": 0.644, "12 eV": 1.65, "15 eV": 4.91, "20 eV": 12.1, "30 eV": 22.2, "50 eV": 30.4, "70 eV": 32.0, "100 eV": 31.0, "200 eV": 24.6, "500 eV": 14.5, "1000 eV": 8.79}, "its_peak": {"eV": 72, "Å²": 32.0}, "BEB_rate_coefficient_for_Maxwellian_electrons_m³_per_s": {"kT = 2 eV": 1.1e-15, "kT = 3 eV": 7.4e-15, "kT = 5 eV": 4.5e-14, "kT = 10 eV": 2.3e-13}, "agreement": "Its first level, at 7.53 eV, is 4% above ωB97M-V's vertical ionisation energy. Its peak is 12% above that on Hartree–Fock's levels, and its rate at kT = 3 eV is 18% above theirs."}, "in_ωB97M-V": {"dipole_moment_D": 0.27, "mean_polarisability_Å³": 21.8}, "atoms_in_ωB97X-D3(BJ)_Å": "In 0.000 0.000 0.000; C 0.374 2.109 -0.029; H 1.331 2.343 -0.516; H 0.384 2.524 0.990; H -0.424 2.618 -0.594; C -0.998 -1.123 1.532; H -1.304 -0.484 2.373; H -1.895 -1.613 1.123; H -0.334 -1.913 1.918; C 0.495 0.447 -3.425; C 1.294 -0.653 -2.717; C 2.699 -0.164 -2.347; N 0.576 -1.167 -1.553; C 0.293 -2.601 -1.529; C -0.671 -3.032 -2.643; C 1.564 -3.463 -1.531; H -0.494 0.069 -3.725; H 1.018 0.815 -4.324; H 0.343 1.308 -2.753; H 1.417 -1.477 -3.441; H 3.278 -0.973 -1.877; H 3.254 0.196 -3.230; H 2.637 0.670 -1.628; H -0.221 -2.799 -0.573; H -1.603 -2.447 -2.590; H -0.231 -2.877 -3.642; H -0.926 -4.101 -2.557; H 1.316 -4.532 -1.435; H 2.220 -3.181 -0.692; H 2.135 -3.339 -2.466", "run_times": ["ωB97X-D3(BJ) relaxations of a neutral species, with its vibrations, and its single points in four functionals and with spin–orbit coupling, and its ions at that structure, its Hartree–Fock orbitals and its dipole in small fields, in PySCF (30 atoms): 1,185 s on 16 vCPUs (AMD EPYC).", "ωB97X-D3(BJ) single points of a neutral and its cation, with the neutral's Hartree–Fock orbitals and G0W0 levels, in PySCF (30 atoms): 304 s on 16 vCPUs (Intel Xeon)."]}